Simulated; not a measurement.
{"series": "Permittivity and gap: perovskite ATiO₃ with 1 Y for Ti and 1 Ta for Ti in 8 formula units, in the lowest arrangement found, stress-free", "what_changes": "A", "about": "These values are gathered from the members' own records, and the series may have further members that aren't given here. A pair of members is compared in the methods that have both. The methods disagree on it if two put it in opposite orders, each by more than any stated margin, and it's otherwise too close to tell if one is within that margin. Signs are counted likewise. A percentage is null where the mean size is within the margin. Agreement between methods doesn't show that they're right.", "quantities": [{"quantity": "1000 over the mean static permittivity", "methods_and_checks": [{"for": ["Ba"], "about": "DFT in VASP at 0 K, in small ordered cells, from structures that the learned potential PET-MAD proposed. Each functional has its own relaxations. A ferroelectric cell's permittivity is that of one frozen domain. So a dopant or strain that makes it more polar can lower it here, and yet raise it at room temperature, by bringing the Curie point nearer. No such permittivity has a check against measurements. Of the checks against measurements that bear on such cells, r²SCAN+rVV10 passed 2 and missed 3, as the members' records say. It missed the check of changes with doping and alloying. A doped cell is one arrangement in one shape of cell, either of which can decide the sign of a change."}, {"for": ["Ca"], "about": "DFT in VASP at 0 K, in small ordered cells, from structures that the learned potential PET-MAD proposed. Each functional has its own relaxations. A ferroelectric cell's permittivity is that of one frozen domain. So a dopant or strain that makes it more polar can lower it here, and yet raise it at room temperature, by bringing the Curie point nearer. No such permittivity has a check against measurements. Of the checks against measurements that bear on such cells, r²SCAN+rVV10 passed 2 and missed 3, as the members' records say. It missed the check of changes with doping and alloying. A doped cell is one arrangement in one shape of cell, either of which can decide the sign of a change. Undoped CaTiO₃'s permittivity in r²SCAN+rVV10 is about 290 to 590 along its axes, against a measured 170 at room temperature (quoted by Železný and others)."}, {"for": ["Sr"], "about": "DFT in VASP at 0 K, in small ordered cells, from structures that the learned potential PET-MAD proposed. Each functional has its own relaxations. A ferroelectric cell's permittivity is that of one frozen domain. So a dopant or strain that makes it more polar can lower it here, and yet raise it at room temperature, by bringing the Curie point nearer. No such permittivity has a check against measurements. Of the checks against measurements that bear on such cells, r²SCAN+rVV10 passed 2 and missed 3, as the members' records say. It missed the check of changes with doping and alloying. A doped cell is one arrangement in one shape of cell, either of which can decide the sign of a change. Undoped SrTiO₃ is slightly ferroelectric here in r²SCAN+rVV10 and PBEsol, but not in the LDA, so a change that undoes this can raise its permittivity. The real crystal isn't polar even when cold, because of its ions' quantum motion, which is left out here."}], "members": [{"member": "Ba", "note": "As the cell repeats, its added Ta and Y atoms form endless rows of sites under 4 Å apart. By formal charges, its ions' shifts give a polarisation in µC/cm² of 24 in r²SCAN+rVV10, 24.9 in PBEsol and 22.5 in the LDA. Its own record lists a doubt.", "r²SCAN+rVV10": 19.8, "PBEsol": 18.0, "LDA": 15.3}, {"member": "Ca", "note": "As the cell repeats, its added Ta and Y atoms form endless rows of sites under 4 Å apart. By formal charges, its ions' shifts give a polarisation in µC/cm² of 5.7 in r²SCAN+rVV10, 6.3 in PBEsol and 4.8 in the LDA. Its own record lists a doubt.", "r²SCAN+rVV10": 6.8, "PBEsol": 7.7, "LDA": 9.5}, {"member": "Sr", "note": "As the cell repeats, its added Ta and Y atoms form endless rows of sites under 4 Å apart. By formal charges, its ions' shifts give a polarisation in µC/cm² of 21.3 in r²SCAN+rVV10, 23.9 in PBEsol and 20.7 in the LDA. Its own record lists a doubt.", "r²SCAN+rVV10": 14.7, "PBEsol": 17.0, "LDA": 14.6}], "agreement": {"margin": 0.4, "all methods": {"on_each_member's_sign": {"agree": 3, "disagree": 0}, "on_each_pair's_order": {"agree": 3, "disagree": 0}}, "PBEsol against r²SCAN+rVV10": {"on_each_member's_sign": {"agree": 3, "disagree": 0}, "on_each_pair's_order": {"agree": 3, "disagree": 0}, "mean_difference": 0.467, "mean_absolute_difference_as_percent_of_the_mean_size": 12.1, "mean_absolute_difference_in_changes_between_members_as_percent_of_their_mean_size": 31.5}, "LDA against r²SCAN+rVV10": {"on_each_member's_sign": {"agree": 3, "disagree": 0}, "on_each_pair's_order": {"agree": 3, "disagree": 0}, "mean_difference": -0.633, "mean_absolute_difference_as_percent_of_the_mean_size": 17.7, "mean_absolute_difference_in_changes_between_members_as_percent_of_their_mean_size": 55.4}}}, {"quantity": "the permittivity between fields of ±1 MV/cm along the most polarisable axis", "methods_and_checks": ["DFT in VASP at 0 K, in small ordered cells, from structures that the learned potential PET-MAD proposed. Each functional has its own relaxations. Of the checks against measurements that bear on such cells, r²SCAN+rVV10 passed none and missed 1, as the members' records say. A doped cell is one arrangement in one shape of cell, either of which can decide the sign of a change."], "members": [{"member": "Ba", "note": "As the cell repeats, its added Ta and Y atoms form endless rows of sites under 4 Å apart. The field switches it in the LDA. Its own record lists a doubt.", "r²SCAN+rVV10": 71.3, "PBEsol": 77.2, "LDA": 201.0}, {"member": "Ca", "note": "As the cell repeats, its added Ta and Y atoms form endless rows of sites under 4 Å apart. Its own record lists a doubt.", "r²SCAN+rVV10": 142.0, "PBEsol": 145.0, "LDA": 115.0}, {"member": "Sr", "note": "As the cell repeats, its added Ta and Y atoms form endless rows of sites under 4 Å apart. The field switches it in every functional. Its own record lists a doubt.", "r²SCAN+rVV10": 218.0, "PBEsol": 235.0, "LDA": 222.0}], "agreement": {"margin": 6.5, "all methods": {"on_each_member's_sign": {"agree": 3, "disagree": 0}, "on_each_pair's_order": {"agree": 2, "disagree": 1}}, "PBEsol against r²SCAN+rVV10": {"on_each_member's_sign": {"agree": 3, "disagree": 0}, "on_each_pair's_order": {"agree": 3, "disagree": 0}, "mean_difference": 8.63, "mean_absolute_difference_as_percent_of_the_mean_size": 6.0, "mean_absolute_difference_in_changes_between_members_as_percent_of_their_mean_size": 9.5}, "LDA against r²SCAN+rVV10": {"on_each_member's_sign": {"agree": 3, "disagree": 0}, "on_each_pair's_order": {"agree": 2, "disagree": 1}, "mean_difference": 35.6, "mean_absolute_difference_as_percent_of_the_mean_size": 37.3, "mean_absolute_difference_in_changes_between_members_as_percent_of_their_mean_size": 106.8}}}, {"quantity": "the gap, in eV", "methods_and_checks": ["DFT in VASP at 0 K, in small ordered cells, from structures that the learned potential PET-MAD proposed. Each functional has its own relaxations, but for the hybrids and any G₀W₀, which are on the r²SCAN+rVV10 structures. Of the checks against measurements that bear on such cells, HSE06 passed 1 and missed none, as the members' records say. A doped cell is one arrangement in one shape of cell, either of which can decide the sign of a change."], "members": [{"member": "Ba", "note": "As the cell repeats, its added Ta and Y atoms form endless rows of sites under 4 Å apart. Its own record lists a doubt.", "r²SCAN+rVV10": 2.5, "PBEsol": 2.1, "LDA": 1.96, "HSE06": 3.63, "dielectric-dependent hybrid": 3.81}, {"member": "Ca", "note": "As the cell repeats, its added Ta and Y atoms form endless rows of sites under 4 Å apart. Its own record lists a doubt.", "r²SCAN+rVV10": 2.83, "PBEsol": 2.45, "LDA": 2.37, "HSE06": 4.0, "dielectric-dependent hybrid": 4.11}, {"member": "Sr", "note": "As the cell repeats, its added Ta and Y atoms form endless rows of sites under 4 Å apart. Its own record lists a doubt.", "r²SCAN+rVV10": 2.51, "PBEsol": 2.19, "LDA": 2.1, "HSE06": 3.64, "dielectric-dependent hybrid": 3.8}], "agreement": {"margin": 0.02, "all methods": {"on_each_member's_sign": {"agree": 3, "disagree": 0}, "on_each_pair's_order": {"agree": 2, "disagree": 0, "too_close_to_tell": 1}}, "PBEsol against r²SCAN+rVV10": {"on_each_member's_sign": {"agree": 3, "disagree": 0}, "on_each_pair's_order": {"agree": 2, "disagree": 0, "too_close_to_tell": 1}, "mean_difference": -0.367, "mean_absolute_difference_as_percent_of_the_mean_size": 14.0, "mean_absolute_difference_in_changes_between_members_as_percent_of_their_mean_size": 24.2}, "LDA against r²SCAN+rVV10": {"on_each_member's_sign": {"agree": 3, "disagree": 0}, "on_each_pair's_order": {"agree": 2, "disagree": 0, "too_close_to_tell": 1}, "mean_difference": -0.47, "mean_absolute_difference_as_percent_of_the_mean_size": 18.0, "mean_absolute_difference_in_changes_between_members_as_percent_of_their_mean_size": 39.4}, "HSE06 against r²SCAN+rVV10": {"on_each_member's_sign": {"agree": 3, "disagree": 0}, "on_each_pair's_order": {"agree": 2, "disagree": 0, "too_close_to_tell": 1}, "mean_difference": 1.14, "mean_absolute_difference_as_percent_of_the_mean_size": 43.8, "mean_absolute_difference_in_changes_between_members_as_percent_of_their_mean_size": 12.1}, "dielectric-dependent hybrid against r²SCAN+rVV10": {"on_each_member's_sign": {"agree": 3, "disagree": 0}, "on_each_pair's_order": {"agree": 2, "disagree": 0, "too_close_to_tell": 1}, "mean_difference": 1.29, "mean_absolute_difference_as_percent_of_the_mean_size": 49.5, "mean_absolute_difference_in_changes_between_members_as_percent_of_their_mean_size": 9.1}}}]}